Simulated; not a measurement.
{"formula": "CaAl", "space_group": "I4/mmm", "property": "electric field gradients and quadrupole couplings", "method": {"name": "r²SCAN", "program": "dft", "known_error": "In our tests on 74 crystals, 83 quadrupole couplings of various elements lay typically 10% from the measured ones, and within 25% four times in five, though small ones can be far off."}, "notes": ["The gradients are for atoms at rest. Vzz is the tensor's principal value of largest size. A coupling is the size of eQVzz/h, for the isotope's tabulated quadrupole moment Q (Stone, IAEA, INDC(NDS)-0833, 2021). A site's number counts its element's sites in the structure's order."], "caution": "Some of these results are doubtful; see the notes after them.", "values": {"sites": {"Ca1": {"Vzz_1e21_V_per_m2": -0.13, "asymmetry": 0.0, "isotope": "43Ca", "quadrupole_coupling_size_MHz": 0.128, "highest_NQR_line_MHz": 0.027}, "Ca2": {"Vzz_1e21_V_per_m2": -0.47, "asymmetry": 0.0, "isotope": "43Ca", "quadrupole_coupling_size_MHz": 0.459, "highest_NQR_line_MHz": 0.098}, "Al": {"Vzz_1e21_V_per_m2": 0.38, "asymmetry": 0.56, "Vzz_axis": "at right angles to c", "isotope": "27Al", "quadrupole_coupling_size_MHz": 1.34, "highest_NQR_line_MHz": 0.381}}}, "structure": {"cell": {"a": 6.971, "c": 8.487}, "sites": [["Ca", "4d", 0, 0.5, 0.25], ["Ca", "4e", 0, 0, 0.1947], ["Al", "8h", 0.3028, 0.3028, 0]], "relaxed_in": "r²SCAN", "starting_structure": "a calculated one from the Alexandria database"}, "ground_state": {"method": "r²SCAN", "program": "dft", "energy_above_hull_meV_per_atom": 21, "magnetic_order": "none"}, "notes_on_the_results": {"notes": ["By Löwdin's projections, Al's p orbital along the axis of Vzz holds 0.80 electrons, and the two across it 0.84 each on average. These counts move charge from anions to cations, so they compare only between sites with like neighbours, and to about 0.03 electron. In our tests an imbalance of under 0.2 electron followed the gradient poorly.", "At Ca1 and Ca2, a coarser mesh of k-points may change the gradient by up to a quarter, or by 0.04 × 10²¹ V/m² where it is small.", "The remaining notes are on the crystal's structure and ground state.", "Another structure of this formula, one built by analogy with a form of EuAl, in space group Pmmn, lies 21 meV per atom below the crystal."]}, "run_times": {"this_property": ["r²SCAN single point with electric field gradients (8 atoms, 2,000 k-points): 7 s on 16 vCPUs (Intel Xeon).", "r²SCAN single point with electric field gradients (8 atoms, 10×10×10 k-mesh): 19 s on 4 vCPUs (Intel Xeon).", "r²SCAN single point (8 atoms, 432 k-points): 15 s on 4 vCPUs (Intel Xeon).", "Together these used 4.1 vCPU-minutes."]}}